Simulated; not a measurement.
{"formula": "WMoSe4", "space_group": "P-6m2", "property": "refractive index and optical absorption", "method": {"name": "r²SCAN+rVV10 by independent particles, moved to HSE06's gap, without excitons, local fields, phonons or spin–orbit coupling", "program": "dft", "known_error": "In our tests on 54 crystals with direct gaps over 1.2 eV, it missed the refractive index measured below the gap by 3% on average, while Abbe numbers were about a quarter too high, and absorption near the edge was often only half the measured."}, "notes": ["Local fields would lower the index and the absorption most for light polarised perpendicular to its layers. In our tests on four layered semiconductors, that index less the one within the layers was 0.2 to 0.6 too high, so a large birefringence may be half the real one, and a small one many times too small or of the wrong sign. If p, d or f levels of W form a band edge, spin–orbit coupling mixes them, which can brighten a weak or forbidden transition, though not one that parity forbids, and can shrink the spread between polarisations.", "The onsets share the error of HSE06's gap. In our tests on 150 semiconductors to which it gave 1 to 4 eV, HSE06 missed the measured gap by 0.3 eV on average, and was up to about 1 eV too narrow in ionic ones."], "caution": "Some of these results are doubtful; see the notes after them.", "values": {"refractive_index_at_long_wavelengths": 3.53, "electronic_permittivity": 12.4, "refractive_index_at_589_nm": 4.28, "refractive_index_at_589_nm_by_polarisation": {"across c": 4.7, "along c": 3.34}, "birefringence_at_long_wavelengths": 0.711, "birefringence_at_589_nm": 1.361, "abbe_number": null, "onset_of_direct_absorption_at_1_per_μm_eV": 1.88, "onset_above_band_gap_eV": 0.47, "onset_of_direct_absorption_at_10_per_μm_eV": 2.01, "direct_absorption_at_589_nm_per_μm": 13, "efficiency_of_an_ideal_solar_cell_0.5_μm_thick_by_direct_absorption_percent": 20.3}, "structure": {"cell": {"a": 3.302, "c": 13.122}, "sites": [["W", "1a", 0, 0, 0], ["Mo", "1d", "1/3", "2/3", 0.5], ["Se", "2g", 0, 0, 0.3736], ["Se", "2h", "1/3", "2/3", 0.1269]], "relaxed_in": "r²SCAN+rVV10", "starting_structure": "a calculated one from the Alexandria database"}, "ground_state": {"method": "r²SCAN+rVV10", "program": "dft", "energy_above_hull_meV_per_atom": 1, "magnetic_order": "none"}, "notes_on_the_results": {"notes": ["Every transition is moved up by 0.32 eV, which makes the least direct gap 1.67 eV, as in HSE06. The band gap in HSE06 is 1.42 eV, and without phonons nothing is absorbed between the two.", "The transition across r²SCAN+rVV10's least direct gap, at K, is weak: its Kane energy 2|p|²/m is 0.31 eV, as a mean over polarisations (0.46 across c and 0.00 along c). The first transition at that point whose mean Kane energy is 1 eV or more lies 0.29 eV higher.", "Some polarisation reaches 1 per μm at 1.86 eV, and at 2.55 eV all of them do, a spread of 0.69 eV. By axis, it is first reached at 1.86 eV across c and 2.55 eV along c.", "Up to 9 eV, the mean ε₂, smoothed, has peaks of 17 at 3.4 eV, 14 at 4.6 eV and 13 at 5.8 eV.", "Light of 589 nm lies above the direct gap, so the index there is the real part of a complex one, which we haven't tested and which can change fast with the wavelength. The mean index rises by 0.3336 from 656 to 486 nm, for an Abbe number of 9.8, which doesn't count, since the crystal absorbs at or near those wavelengths.", "Sunlight (AM1.5G) offers 32.2 mA/cm² above the band gap of 1.42 eV, of which a film 500 nm thick on a mirror, with no reflection at its front, absorbs 19.9 by direct transitions. With only the radiative loss of a perfect absorber with that gap, a film's efficiency would be 20.3%.", "Spin–orbit coupling, which is left out, narrows the least direct gap by 0.31 eV, and may move the onsets by as much. A solar cell's efficiency could be far from this one.", "The remaining notes are on the crystal's structure and ground state.", "At its size, the gap in r²SCAN+rVV10 is typically 20 to 40% too narrow, by our tests, and can be under half the real one."]}, "run_times": {"this_property": ["HSE06 single point with band energies (6 atoms, 128 k-points, bands at 3 k-points): 20 s on 16 vCPUs (AMD EPYC).", "r²SCAN+rVV10 single point with independent-particle optics, 2 runs (6 atoms, 243 k-points): 14 s (1 k-point for the optics, 20 empty bands) and 7.2 min (35 empty bands) on 4 vCPUs (Intel Xeon).", "Together these used 35 vCPU-minutes."]}}